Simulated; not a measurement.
{"formula": "Pd5PtGa2", "space_group": "Pbam", "property": "Bader charges", "method": {"name": "r²SCAN, with Bader's analysis of the density", "program": "our DFT code", "known_error": "In our tests on over 100 crystals, our DFT code's and VASP's mean charges of an element differed by 0.01 e in the median, and by about 0.3 e at most, in perchlorates, where our DFT code's match a calculation with all the electrons."}, "notes": ["A Bader charge is not an oxidation state: in a salt it's usually smaller, and in an alloy it also counts how the atoms share the space.", "Our own script averages the atoms' charges, and gives any maximum of the density on a bond between two like atoms of a non-metal or metalloid to those atoms.", "Electrons between the atoms, as in an electride, count as an atom's unless the density has a maximum there.", "The values leave out spin–orbit coupling."], "structure": {"cell": {"a": 5.504, "b": 11.012, "c": 3.881}, "sites": [["Pd", "2a", 0, 0, 0], ["Pd", "4g", 0.0015, 0.2497, 0], ["Pd", "4h", 0.2485, 0.8736, 0.5], ["Pt", "2c", 0, 0.5, 0], ["Ga", "4h", 0.2488, 0.6237, 0.5]], "relaxed_in": "r²SCAN", "starting_structure": "a calculated one from the Alexandria database"}, "values": {"mean_charges_e": {"Pd": -0.2, "Pt": -0.53, "Ga": 0.76}, "mean_basin_volumes_Å3": {"Pd": 15.3, "Pt": 17.8, "Ga": 11.6}}, "ground_state": {"method": "r²SCAN", "program": "our DFT code", "energy_above_hull_meV_per_atom": 55, "magnetic_order": "none"}, "run_times": {"this_property": ["Our DFT code, r²SCAN single point with Bader charges (16 atoms, 378 k-points): 20 s on 16 vCPUs (Intel Xeon)."]}}